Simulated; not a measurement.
{"formula": "Cs6H2Br3F", "space_group": "C2/m", "property": "relaxed structure and formation energy", "method": {"name": "r²SCAN+rVV10", "program": "dft"}, "notes": ["A learned potential took the relaxation's first steps, and DFT finished it. No distortion of lower symmetry was looked for, except any that an order of spins or orbitals brings, so the crystal may be unstable against one.", "The hull is built from a list of measured and predicted phases of these elements, in the same method. Most of those were relaxed by a learned potential and then loosely by DFT, which in a few left the potential's cell as it was.", "A label such as Cs1 counts that element's sites, in the structure's order.", "The formation energy is relative to bcc Cs, H₂ molecules, solid Br₂ and F₂ molecules.", "Our list of phases has no other structure of this formula, so none was compared.", "The gap in r²SCAN+rVV10 is typically 20 to 30% too narrow, by our tests."], "structure": {"cell": {"a": 20.683, "b": 4.686, "c": 9.525, "beta": 104.46}, "sites": [["Cs", "4i", 0.1518, 0, 0.598], ["Cs", "4i", 0.1759, 0, 0.0593], ["Cs", "4i", 0.4945, 0, 0.2824], ["H", "4i", 0.3366, 0, 0.1723], ["Br", "2a", 0, 0, 0], ["Br", "4i", 0.3299, 0, 0.6675], ["F", "2c", 0, 0, 0.5]], "relaxed_in": "r²SCAN+rVV10", "before_relaxation": {"source": "a calculated one from the Alexandria database", "space_group": "C2/m", "cell": {"a": 21.249, "b": 4.827, "c": 9.787, "beta": 104.42}, "sites": [["Cs", "4i", 0.1543, 0, 0.5961], ["Cs", "4i", 0.1741, 0, 0.0644], ["Cs", "4i", 0.4944, 0, 0.2767], ["H", "4i", 0.3359, 0, 0.1713], ["Br", "2a", 0, 0, 0], ["Br", "4i", 0.3314, 0, 0.6672], ["F", "2c", 0, 0, 0.5]]}}, "values": {"formation_energy_eV_per_atom": -1.568, "energy_above_hull_meV_per_atom": 48, "cohesive_energy_eV_per_atom": 2.79, "band_gap_eV": 3.5, "gap_is_direct": false, "least_direct_gap_eV": 3.55, "density_g_per_cm3": 3.93, "volume_Å3_per_atom": 37.24, "magnetic_order": "none", "dimensions_of_bonding": 3, "is_polar": false, "nearest_neighbours_Å": {"Cs–F": 3.04, "Cs–H": 3.17, "Cs–Br": 3.53}, "neighbours": {"Cs1": "1 F at 3.04 Å, 2 H at 3.17 Å and 3 Br (2 at 3.54 and 1 at 3.58 Å) [CsFH₂Br₃ octahedron, uneven bonds, angles 81 to 96°]", "Cs2": "3 H (2 at 3.18 and 1 at 3.23 Å) and 3 Br (2 at 3.53 and 1 at 3.54 Å) [CsH₃Br₃ octahedron, uneven bonds, angles 83 to 97°]", "Cs3": "2 F at 3.11 Å (F–Cs–F 98°), 1 H at 3.17 Å and 3 Br (1 at 3.54 and 2 at 3.59 Å) [CsF₂HBr₃ octahedron, uneven bonds, angles 81 to 98°]", "H": "6 Cs (3 at 3.17, 2 at 3.18 and 1 at 3.23 Å)", "Br1": "6 Cs (2 at 3.54 and 4 at 3.59 Å)", "Br2": "6 Cs (2 at 3.53, 3 at 3.54 and 1 at 3.58 Å)", "F": "6 Cs (2 at 3.04 and 4 at 3.11 Å)"}, "lowest_mixture_of_other_formulas": [{"formula": "CsBr", "space_group": "Pm-3m", "share_of_atoms": 0.5, "formation_energy_eV_per_atom": -2.06, "structure_is_from": "the Materials Project"}, {"formula": "CsH", "space_group": "Pm-3m", "share_of_atoms": 0.333, "formation_energy_eV_per_atom": -0.3, "structure_is_from": "the Materials Project"}, {"formula": "CsF", "space_group": "Fm-3m", "share_of_atoms": 0.167, "formation_energy_eV_per_atom": -2.919, "structure_is_from": "the Materials Project"}], "energy_above_that_mixture_meV_per_atom": 48}, "notes_on_the_results": {"notes": ["The CsH in the mixture lies 7 meV per atom below a measured form, which is in space group Fm-3m (COD 9008622).", "No moments survive from a start with parallel spins.", "The band gap is indirect, from the zone-boundary point k = (0.5, 0.5, −0.5) to the zone-boundary point k = (1, 0, −0.5). The least direct gap lies at the zone-boundary point k = (1, 0, −0.5). Here k is in the reciprocal axes of the conventional cell."], "on_the_method": {"known_error": "On compounds with a large volume per atom in our tests, it missed measured formation enthalpies by 0.06 eV per atom and volumes by 1.7% on average. Its competing phases and elements may have used any of our builds. Put on one zero, their energies agreed within 0.13 meV per atom in nine of ten, but about one magnetic run in fifty ended in another state."}}, "run_times": {"relaxation_and_ground_state": ["The learned potential PET-MAD, first guess at the structure, which DFT may not use (12 atoms): 12 s on 4 vCPUs (AMD EPYC).", "r²SCAN+rVV10 single point (12 atoms, 25 k-points, spin-polarised): 27 s on 4 vCPUs (Intel Xeon).", "r²SCAN+rVV10 relaxation, 2 runs (12 atoms): 11 s (25 k-points, 6 steps) and 11 s (96 k-points, 2 steps) on 16 vCPUs (Intel Xeon).", "r²SCAN+rVV10 single point with band energies, 2 runs (12 atoms, 24 k-points): 9 s (bands at 39 k-points) and 14 s (bands at 75 k-points) on 16 vCPUs (Intel Xeon).", "r²SCAN+rVV10 single point with band energies (12 atoms, 24 k-points, bands at 11 k-points): 15 s on 4 vCPUs (Intel Xeon).", "Together these used 16 vCPU-minutes."]}}